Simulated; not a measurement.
{"formula": "Ba3Al2Sn3", "space_group": "Cmcm", "property": "Bader charges", "method": {"name": "r²SCAN, with Bader's analysis of the density", "program": "our DFT code", "known_error": "In our tests on over 100 crystals, our DFT code's and VASP's mean charges of an element differed by 0.01 e in the median, and by about 0.3 e at most, in perchlorates, where our DFT code's match a calculation with all the electrons."}, "notes": ["Sites are numbered by element in the order of the structure's list, and are given only where an element's atoms differ by 0.05 e or more.", "A Bader charge is not an oxidation state: in a salt it's usually smaller, and in an alloy it also counts how the atoms share the space.", "Our own script averages the atoms' charges, and gives any maximum of the density on a bond between two like atoms of a non-metal or metalloid to those atoms.", "Electrons between the atoms, as in an electride, count as an atom's unless the density has a maximum there.", "The values leave out spin–orbit coupling."], "values": {"mean_charges_e": {"Ba": 1.17, "Al": 0.54, "Sn": -1.53}, "charges_of_unlike_sites_e": {"Ba1": 1.12, "Ba2": 1.19, "Sn1": -1.62, "Sn2": -1.49}, "mean_basin_volumes_Å3": {"Ba": 31.1, "Al": 20.3, "Sn": 43.7}}, "structure": {"cell": {"a": 4.905, "b": 13.201, "c": 16.386}, "sites": [["Ba", "4c", 0, 0.1495, 0.25], ["Ba", "8f", 0, 0.431, 0.1037], ["Al", "8f", 0, 0.264, 0.6], ["Sn", "4c", 0, 0.8486, 0.25], ["Sn", "8f", 0, 0.1505, 0.0452]], "relaxed_in": "r²SCAN", "starting_structure": "a calculated one from the Alexandria database"}, "ground_state": {"method": "r²SCAN", "program": "our DFT code", "energy_above_hull_meV_per_atom": 35, "magnetic_order": "none"}, "run_times": {"this_property": ["Our DFT code, r²SCAN single point with Bader charges (16 atoms, 160 k-points): 16 s on 16 vCPUs (AMD EPYC)."]}}